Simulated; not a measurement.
{"formula": "Ba2CrN3", "space_group": "Cmce", "property": "band gap", "method": {"name": "HSE06, without phonons or spin–orbit coupling", "program": "dft", "known_error": "In our tests on 44 magnetic insulators of 3d metals, HSE06 missed the measured gap, mostly an edge of absorption, by 0.7 eV on average, and was usually too wide."}, "notes": ["Whether the gap is direct is judged in the zone of the magnetic cell, which is twice as large as the crystal's primitive cell and folds its bands.", "HSE06 can open a false gap in a magnetic chalcogenide, pnictide or intermetallic compound of V, Cr, Fe, Co or Ni that is really a metal, or make a real gap far too wide: in one of our tests three times the measured one.", "The remaining notes are on the crystal's structure and ground state.", "r²SCAN can give a metal moments that are too large, or that the real one lacks, and can choose the wrong order."], "caution": "The crystal's structure or ground state is in some doubt; see the notes after the results.", "structure": {"cell": {"a": 5.799, "b": 11.552, "c": 12.879}, "sites": [["Ba", "8f", 0, 0.0598, 0.1421], ["Ba", "8f", 0, 0.1429, 0.5806], ["Cr", "8f", 0, 0.2413, 0.3321], ["N", "8e", 0.25, 0.2678, 0.25], ["N", "8f", 0, 0.0962, 0.3681], ["N", "8f", 0, 0.1675, 0.9406]], "relaxed_in": "r²SCAN", "starting_structure": "a calculated one from the Materials Project"}, "values": {"band_gap_eV": 1.08, "gap_type": "indirect", "least_direct_gap_eV": 1.13, "sizes_of_the_largest_moments_within_atomic_spheres_μB": {"Cr": 0.76}}, "ground_state": {"method": "r²SCAN", "program": "dft", "energy_above_hull_meV_per_atom": 44, "band_gap_eV": 0.0, "magnetic_order": "antiferromagnetic"}, "notes_on_the_results": {"notes": ["The structure was relaxed as a metal's, since r²SCAN leaves it no gap.", "The remaining notes are on the crystal's structure and ground state.", "The crystal lies 44 meV per atom above another structure of this formula, one built by analogy with a form of Sr₂CrN₃, in space group P-1.", "In its magnetic order, a distortion shifts atoms by up to 0.02 Å, which is averaged out in the structure that is given.", "The ground state's bands, in r²SCAN, touch or overlap only slightly, and that functional can close a real gap."]}, "run_times": {"this_property": ["HSE06 single point with band energies, 3 runs (48 atoms, 8 k-points, spin-polarised): from 3.7 min (bands at 14 k-points) to 4.8 min (bands at 6 k-points) on 32 vCPUs (AMD EPYC), summing to 13 min."]}}